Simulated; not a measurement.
{"formula": "LiNbO2", "space_group": "P6_3/mmc", "property": "Seebeck coefficient against doping and temperature", "of": {"carriers": "holes"}, "method": {"name": "Boltzmann equation at a constant relaxation time, on HSE06's bands with spin–orbit coupling, as our own script fitted them to its levels and r²SCAN's", "program": "The DFT code and BoltzTraP2 26.3.1", "known_error": "In our only tests with gaps over 1 eV in r²SCAN, on three oxides and TiCoSb, whose gaps reach 2.2 eV, it fell short of all 14 measured coefficients, typically by a third. Our checks add no k-points between the lines that a note describes, so a value can occasionally be off by several times what they show, above all where many bands cross near an edge, as in a supercell."}, "notes": ["Each mass is that of one parabolic band with as many holes and the same conductivity or Seebeck coefficient.", "The values without an axis are for grains of all orientations side by side.", "While one sign of carrier conducts, the coefficient depends on how the relaxation time changes with energy, and not on its length. The second set of values has scattering in proportion to the density of states, which in doped crystals missed measurements by more, nearly always falling short, and sometimes had the wrong sign.", "Doping only moves the Fermi level in the static crystal's bands, which is crude at 10²¹ per cm³. Phonon drag and polarons are left out, and whether the crystal can be so doped or so heated isn't calculated.", "The remaining notes are on the crystal's structure and ground state.", "The gap in r²SCAN is typically 20 to 30% too narrow, by our tests."], "caution": "Some of these results are doubtful; see the notes after them.", "values": {"net_doping_per_cm3": [1e+18, 1e+19, 1e+20, 1e+21], "seebeck_coefficient_microvolt_per_K": {"300 K": [458, 264, 100, 28], "600 K": [552, 355, 172, 57], "900 K": [611, 414, 225, 91]}, "seebeck_coefficient_with_scattering_by_density_of_states_microvolt_per_K": {"300 K": [409, 217, 64, -3], "600 K": [496, 300, 120, 4], "900 K": [547, 350, 161, 18]}, "seebeck_coefficient_by_axis_microvolt_per_K": {"a": {"300 K": [458, 264, 100, 30], "600 K": [552, 356, 173, 62], "900 K": [614, 416, 228, 97]}, "c": {"300 K": [458, 264, null, null], "600 K": [null, null, null, null], "900 K": [null, null, null, null]}}, "conductivity_over_relaxation_time_1e18_per_ohm_m_s": {"300 K": [0.042, 0.41, 3.9, 28], "600 K": [0.038, 0.38, 3.7, 27], "900 K": [0.035, 0.35, 3.4, 26]}, "conductivity_over_relaxation_time_by_axis_1e18_per_ohm_m_s": {"a": {"300 K": [0.055, 0.54, 5.1, 39], "600 K": [0.051, 0.51, 4.9, 38], "900 K": [0.047, 0.47, 4.5, 36]}, "c": {"300 K": [0.015, 0.15, null, null], "600 K": [null, null, null, null], "900 K": [null, null, null, null]}}, "fermi_level_below_the_valence_band_top_eV": {"300 K": [-0.07, -0.01, 0.09, 0.38], "600 K": [-0.2, -0.08, 0.07, 0.36], "900 K": [-0.36, -0.18, 0.02, 0.34]}, "conductivity_mass_in_electron_masses": {"300 K": [0.68, 0.68, 0.73, 1.0], "600 K": [0.73, 0.74, 0.77, 1.0], "900 K": [0.8, 0.8, 0.83, 1.1]}, "seebeck_mass_in_electron_masses": {"300 K": [0.76, 0.76, 0.78, 0.92], "600 K": [0.78, 0.79, 0.8, 0.97], "900 K": [0.83, 0.83, 0.85, 1.1]}, "highest_power_factor_over_relaxation_time_1e10_W_per_m_K2_s": {"300 K": 4.1, "600 K": 11, "900 K": 22}, "doping_at_that_power_factor_per_cm3": {"300 K": 5e+19, "600 K": 2e+20, "900 K": 1e+21}, "seebeck_coefficient_at_that_power_factor_microvolt_per_K": {"300 K": 137, "600 K": 134, "900 K": 91}, "with_a_coefficient_of_at_least_100_microvolt_per_K": {"highest_power_factor_over_relaxation_time_1e10_W_per_m_K2_s": {"900 K": null}, "doping_at_that_power_factor_per_cm3": {"900 K": null}, "seebeck_coefficient_at_that_power_factor_microvolt_per_K": {"900 K": null}}, "gap_of_these_bands_eV": 2.34}, "structure": {"cell": {"a": 2.903, "c": 10.436}, "sites": [["Li", "2a", 0, 0, 0], ["Nb", "2c", "1/3", "2/3", 0.25], ["O", "4f", "1/3", "2/3", 0.6232]], "relaxed_in": "r²SCAN", "starting_structure": "a measured one from the Crystallography Open Database"}, "ground_state": {"method": "r²SCAN", "program": "dft", "energy_above_hull_meV_per_atom": 0, "magnetic_order": "none"}, "notes_on_the_results": {"notes": ["The bands are r²SCAN's, corrected by a fit to HSE06's own levels at 60 k-points. Near the edges the fit misses a point that is left out of it by about 1 meV, on average.", "The bands have a gap of 2.34 eV, against a gap of 1.79 eV in r²SCAN with spin–orbit coupling.", "Within 0.3 eV of their top, the valence bands have maxima at Γ (one valley).", "The sums count the calculated bands' states within 1.2 eV of the band edges, with BoltzTraP2's limit on the Fermi function's argument (fd._FD_XMAX) set to 60. For the second set, our script finds the mean squared velocity at each energy in bins of 0.005 meV, on up to eight randomly shifted k-meshes.", "BoltzTraP2 interpolated the bands from 177 k-points that symmetry leaves distinct, and misses further points near the edges by about 2 meV. The crystal's lattice planes lie up to 10.4 Å apart, so each k-point near a band edge was put on a line of 16 across the zone, at right angles to those planes. As a check, the sums were repeated with lines of half as many, and with a Fourier series that is smoother from one line to the next, each time with other random shifts. That changes the given tables of Seebeck coefficients and conductivities by 5% or less, with a coefficient's size taken as at least 86 μV/K and at most 500. Any that it changes by over 5%, or doesn't give, is null, as is an axis's coefficient wherever its conductivity is. So is any mass or power factor that rests on one, or itself changes by over 10%, or whose best doping isn't settled.", "The highest power factor is sought among the dopings of 10¹⁷ to 10²¹ per cm³ that give the coefficient the carriers' own sign, and leave the Fermi level within 0.5 eV of the gap. At 900 K it is still rising at one of those limits. At 900 K its coefficient is under 100 μV/K in size, so the carriers' own conduction of heat would leave a poor thermoelectric."]}, "run_times": {"this_property": ["r²SCAN+SOC single point with band energies, 2 runs (8 atoms, 192 k-points): 10 s (bands at 63 k-points) and 13 s (bands at 106 k-points) on 16 vCPUs.", "r²SCAN+SOC single point with band energies, 3 runs (8 atoms, 192 k-points): from 12 s (bands at 31 k-points) to 17 s (bands at 7 k-points) on 4 vCPUs, summing to 46 s.", "Gaussian-process model of a hybrid's correction to the bands, 3 runs: 1 to 2 s each on 4 vCPUs (Intel Xeon), summing to 5 s.", "HSE06+SOC single point with band energies, 2 runs (8 atoms, 98 k-points, light settings): 3.8 min (bands at 19 k-points) and 4.5 min (bands at 25 k-points) on 16 vCPUs.", "BoltzTraP2, band interpolation and Boltzmann transport, 3 runs (8 atoms, 6 bands): from 16 s to 18 s (both of those: 177 irreducible k-points) on 4 vCPUs (AMD EPYC), summing to 51 s.", "BoltzTraP2, band interpolation and search for valleys (8 atoms, 6 bands, 77 irreducible k-points): 3 s on 4 vCPUs (AMD EPYC).", "Together these used 2.4 vCPU-hours."]}}